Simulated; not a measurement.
{"formula": "YBiWO6", "space_group": "P-31c", "property": "phonon spectrum", "method": {"name": "harmonic phonons by finite displacements in r²SCAN", "program": "Our DFT code for the forces and phonopy 4.13 for the dynamical matrices, with our own scripts for the force constants, their interpolation and the sums", "known_error": "In our tests of r²SCAN, 11 of 136 crystals with a measured structure had an imaginary mode, and in 7 crystals whose lowest mode was at 20i to 73i cm⁻¹, VASP's lay within 9 cm⁻¹ of it. Those tests had phonopy's usual interpolation, and not this one, which hasn't been tested against measurement. It's least sure for the softest sound waves, which it can make too stiff or too soft, above all in layers, chains or molecules."}, "notes": ["The force constants are from frozen waves at 4 distinct wavevectors, on a superlattice that is at least 11 Å across.", "The LO–TO splitting is from Born charges and ε∞ found by perturbation theory in our DFT code with r²SCAN.", "The zone's boundary is listed only where a wave doubles the cell.", "A negative frequency is an imaginary one.", "The vibrations are calculated without spin–orbit coupling, which can shift them with such heavy atoms.", "The remaining notes are on the crystal's structure and ground state.", "The gap in r²SCAN is typically 20 to 30% too narrow, by our tests.", "With spin–orbit coupling a gap in r²SCAN is usually too narrow, so it needn't be nearer the real one than the gap without."], "caution": "Some of these results are doubtful; see the notes after them.", "structure": {"cell": {"a": 5.549, "c": 9.505}, "sites": [["Y", "2c", "1/3", "2/3", 0.25], ["Bi", "2b", 0, 0, 0], ["W", "2d", "2/3", "1/3", 0.25], ["O", "12i", 0.0432, 0.3802, 0.6372]], "relaxed_in": "r²SCAN", "starting_structure": "a calculated one from the Alexandria database"}, "values": {"has_imaginary_modes": true, "most_imaginary_frequency_cm-1": -86, "most_imaginary_at": "M", "highest_frequency_cm-1": 784, "optical_frequencies_at_gamma_cm-1": [-85, -39, -39, 66, 74, 74, 78, 93, 93, 107, 130, 149, 149, 174, 202, 202, 245, 245, 264, 264, 271, 271, 289, 295, 296, 296, 320, 320, 330, 370, 393, 393, 426, 445, 445, 453, 462, 462, 481, 481, 510, 510, 538, 540, 555, 555, 582, 582, 684, 775, 781], "frequencies_at_zone_boundary_cm-1": {"M": [-86, -60, -27, 33, 42, 74, 78, 88, 90, 91, 99, 102, 129, 142, 148, 176, 195, 201, 204, 213, 223, 234, 239, 256, 280, 291, 295, 305, 334, 344, 347, 348, 366, 386, 422, 438, 443, 445, 447, 455, 475, 490, 495, 509, 513, 518, 555, 562, 582, 589, 670, 687, 776, 783], "L": [-9, -9, 36, 36, 61, 61, 71, 71, 93, 93, 95, 95, 140, 140, 154, 154, 197, 197, 230, 230, 234, 234, 246, 246, 284, 284, 291, 291, 345, 345, 364, 364, 372, 372, 403, 403, 441, 441, 453, 453, 488, 488, 504, 504, 511, 511, 560, 560, 585, 585, 677, 677, 780, 780], "A": [33, 33, 33, 33, 61, 61, 70, 70, 79, 79, 79, 79, 138, 138, 177, 177, 177, 177, 227, 227, 256, 256, 256, 256, 285, 285, 285, 285, 349, 349, 351, 351, 351, 351, 431, 431, 453, 453, 453, 453, 498, 498, 498, 498, 539, 539, 571, 571, 571, 571, 679, 679, 778, 778]}, "dispersion_cm-1": {"(ζ, 0, 0)": {"ζ = 0": [-85, -39, 0, 0, 0, 56, 66, 74, 78, 93, 93, 107, 130, 130, 149, 150, 174, 202, 202, 245, 263, 264, 264, 271, 289, 295, 296, 296, 312, 320, 330, 370, 393, 393, 413, 426, 445, 453, 462, 462, 465, 481, 503, 510, 538, 540, 555, 555, 582, 582, 684, 698, 775, 781], "ζ = 1/4*": [-35, 16, 26, 57, 60, 68, 74, 78, 88, 91, 91, 100, 120, 124, 155, 166, 169, 199, 221, 242, 242, 253, 257, 262, 285, 293, 294, 318, 329, 331, 339, 361, 364, 379, 418, 426, 440, 453, 456, 461, 467, 476, 498, 504, 526, 543, 557, 562, 563, 583, 678, 693, 778, 784], "ζ = 1/2": [-86, -60, -27, 33, 42, 74, 78, 88, 90, 91, 99, 102, 129, 142, 148, 176, 195, 201, 204, 213, 223, 234, 239, 256, 280, 291, 295, 305, 334, 344, 347, 348, 366, 386, 422, 438, 443, 445, 447, 455, 475, 490, 495, 509, 513, 518, 555, 562, 582, 589, 670, 687, 776, 783]}, "(ζ, ζ, 0)": {"ζ = 0": [-85, -39, 0, 0, 0, 56, 66, 74, 78, 93, 93, 107, 130, 130, 149, 150, 174, 202, 202, 245, 263, 264, 264, 271, 289, 295, 296, 296, 312, 320, 330, 370, 393, 393, 413, 426, 445, 453, 462, 462, 465, 481, 503, 510, 538, 540, 555, 555, 582, 582, 684, 698, 775, 781], "ζ = 1/3*": [-10, -10, 47, 58, 60, 60, 83, 83, 84, 88, 99, 99, 146, 146, 157, 172, 203, 203, 216, 216, 216, 238, 238, 270, 296, 296, 298, 298, 329, 339, 357, 361, 361, 395, 395, 427, 429, 445, 449, 449, 487, 487, 495, 516, 519, 519, 544, 544, 591, 591, 665, 670, 780, 780], "ζ = 1/2": [-86, -60, -27, 33, 42, 74, 78, 88, 90, 91, 99, 102, 129, 142, 148, 176, 195, 201, 204, 213, 223, 234, 239, 256, 280, 291, 295, 305, 334, 344, 347, 348, 366, 386, 422, 438, 443, 445, 447, 455, 475, 490, 495, 509, 513, 518, 555, 562, 582, 589, 670, 687, 776, 783]}, "(0, 0, ζ)": {"ζ = 0": [-39, -39, 0, 0, 0, 36, 66, 74, 74, 93, 93, 107, 130, 134, 149, 149, 202, 202, 205, 245, 245, 264, 264, 271, 271, 289, 295, 296, 296, 320, 320, 370, 393, 393, 426, 436, 445, 445, 462, 462, 481, 481, 510, 510, 538, 540, 555, 555, 582, 582, 673, 684, 775, 781], "ζ = 1/4*": [-16, -16, 28, 28, 35, 49, 66, 71, 71, 90, 90, 94, 135, 136, 158, 158, 195, 195, 210, 249, 249, 257, 261, 261, 276, 276, 292, 292, 324, 328, 328, 365, 379, 379, 427, 435, 447, 447, 459, 459, 487, 487, 506, 506, 539, 540, 560, 560, 579, 579, 675, 682, 776, 780], "ζ = 1/2": [33, 33, 33, 33, 61, 61, 70, 70, 79, 79, 79, 79, 138, 138, 177, 177, 177, 177, 227, 227, 256, 256, 256, 256, 285, 285, 285, 285, 349, 349, 351, 351, 351, 351, 431, 431, 453, 453, 453, 453, 498, 498, 498, 498, 539, 539, 571, 571, 571, 571, 679, 679, 778, 778]}}, "density_of_states": {"bin_width_cm-1": 40, "percent_of_modes": [3, 8, 9, 5, 5, 5, 6, 7, 7, 4, 4, 8, 7, 5, 5, 0, 2, 2, 0, 4], "percent_imaginary": 2.3}, "mean_frequency_cm-1": null, "zero_point_energy_meV_per_atom": null, "vibrational_entropy_J_per_K_mol_atoms": null, "isochoric_heat_capacity_J_per_K_mol_atoms": null}, "ground_state": {"method": "r²SCAN", "program": "our DFT code", "energy_above_hull_meV_per_atom": 118, "magnetic_order": "none"}, "notes_on_the_results": {"notes": ["For the interpolation, each force constant, apart from the dipoles' part, which is summed by Ewald's method, is shared among its pair's periodic images, with weights that fall as the seventh power of their distance, and the shares are then adjusted to meet Born and Huang's conditions of rotational invariance and zero stress. That leaves the modes at the superlattice's own wavevectors as they were calculated.", "There are imaginary modes at 3 of the 4 wavevectors that were calculated. The lowest calculated mode is 86i cm⁻¹ at M. It has 40% of its kinetic energy on Bi, 34% on O and 23% on Y. O moves furthest. So the crystal would distort at 0 K, unless zero-point motion prevents it. Heat can make such a structure stable, which harmonic phonons can't show.", "The optical frequencies at Γ are without the shift of the longitudinal modes, which takes none above the highest.", "The sums over the modes don't count as values, since they need every mode to be real. With every imaginary mode, which is 2.3% of all, taken as a real one of the same size, the sums over the zone give a mean frequency of 321 cm⁻¹, a zero-point energy of 59.7 meV per atom, and at 298 K an entropy of 24.5 and a heat capacity of 19.8 J/(K·mol of atoms). The lowest gap in the spectrum runs from 591 to 663 cm⁻¹.", "The dispersion's lines are in the reciprocal axes of the conventional cell, and run from Γ up to the wave that doubles the primitive cell. A point with * is interpolated, which is least sure for the lowest branches, and can make a real mode imaginary, or an imaginary one real. At ζ = 0 the longitudinal modes have their shift for that direction."]}, "run_times": {"this_property": ["Our DFT code, r²SCAN single point (18 atoms, 144 k-points): 15 s on 4 vCPUs (AMD EPYC).", "Our DFT code, r²SCAN single point, 47 runs: from 15 s (18 atoms, 144 k-points) to 48 s (36 atoms, 72 k-points) on 16 vCPUs (AMD EPYC), summing to 25 min.", "Our DFT code, r²SCAN DFPT permittivity and Born charges with their ground state (18 atoms, 75 k-points, further k-points of its own for the field's response): 17 s on 16 vCPUs (AMD EPYC).", "phonopy, phonon spectrum and thermal properties from given force constants (18 atoms): 11 s on 4 vCPUs (Intel Xeon).", "phonopy, phonon spectrum and thermal properties from given force constants (18 atoms): 42 s on 1 vCPU (Intel Xeon).", "phonopy, phonon density of states from given force constants (18 atoms): 14 s on 1 vCPU (Intel Xeon).", "phonopy, phonon dispersion from given force constants (18 atoms): 1 s on 1 vCPU (Intel Xeon).", "Together these used 6.8 vCPU-hours."]}}